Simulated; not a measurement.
{"formula": "Ba5Mn3O12Cl", "space_group": "P6_3/m", "property": "electric field gradients and quadrupole couplings", "method": {"name": "r²SCAN+U (U = 1.7 eV on Mn)", "program": "dft", "known_error": "In our tests on 74 crystals, none a known magnet or with a U, 83 quadrupole couplings lay typically 10% from the measured ones, but small ones can be far off, and in four salts with nearly degenerate d orbitals Fe's Mössbauer splittings were mostly 1.6 to 3 times too large."}, "notes": ["The gradients are for atoms at rest. Vzz is the tensor's principal value of largest size. A coupling is the size of eQVzz/h, for the isotope's tabulated quadrupole moment Q (Stone, IAEA, INDC(NDS)-0833, 2021). A site's number counts its element's sites in the structure's order.", "The gradients are those of the magnetic state, whose order, uneven filling of the orbitals or slight distortion can give a site a gradient or an asymmetry that the structure's symmetry forbids. Where it makes a site's atoms differ, the largest is given. An NQR line leaves out the hyperfine field of that order, which would split it.", "The remaining notes are on the crystal's structure and ground state.", "In our tests on oxides, the gap in r²SCAN with a U missed measured ones by 0.5 eV on average, and was about as often too wide as too narrow.", "r²SCAN+U can choose the wrong magnetic order, or give one to a crystal that really has none."], "caution": "Some of these results are doubtful; see the notes after them.", "values": {"sites": {"Ba1": {"Vzz_1e21_V_per_m2": -4.28, "asymmetry": 0.01, "isotope": "137Ba", "quadrupole_coupling_size_MHz": 24.4, "highest_NQR_line_MHz": 12.2}, "Ba2": {"Vzz_1e21_V_per_m2": -8.12, "asymmetry": 0.87, "isotope": "137Ba", "quadrupole_coupling_size_MHz": 46.3, "highest_NQR_line_MHz": 25.9}, "Mn": {"Vzz_1e21_V_per_m2": -0.88, "asymmetry": 0.28, "isotope": "55Mn", "quadrupole_coupling_size_MHz": 7.06, "highest_NQR_line_MHz": 2.09}, "Cl": {"Vzz_1e21_V_per_m2": 2.44, "asymmetry": 0.0, "Vzz_axis": "along c", "isotope": "35Cl", "quadrupole_coupling_size_MHz": 4.82, "highest_NQR_line_MHz": 2.41}, "O1": {"Vzz_1e21_V_per_m2": 7.88, "asymmetry": 0.14, "isotope": "17O", "quadrupole_coupling_size_MHz": 4.88, "highest_NQR_line_MHz": 1.46}, "O2": {"Vzz_1e21_V_per_m2": 6.93, "asymmetry": 0.21, "isotope": "17O", "quadrupole_coupling_size_MHz": 4.29, "highest_NQR_line_MHz": 1.28}, "O3": {"Vzz_1e21_V_per_m2": 7.43, "asymmetry": 0.07, "isotope": "17O", "quadrupole_coupling_size_MHz": 4.6, "highest_NQR_line_MHz": 1.38}}}, "structure": {"cell": {"a": 10.504, "c": 7.755}, "sites": [["Ba", "4f", "1/3", "2/3", 0.0008], ["Ba", "6h", 0.2585, 0.0116, 0.25], ["Mn", "6h", 0.0348, 0.6298, 0.25], ["Cl", "2b", 0, 0, 0], ["O", "6h", 0.1233, 0.5316, 0.25], ["O", "6h", 0.4785, 0.3282, 0.25], ["O", "12i", 0.0977, 0.7404, 0.0758]], "relaxed_in": "r²SCAN+U (U = 1.7 eV on Mn)", "starting_structure": "a calculated one from the Materials Project"}, "ground_state": {"method": "r²SCAN+U", "program": "dft", "energy_above_hull_meV_per_atom": 0, "magnetic_order": "ferrimagnetic", "kind_of_order_is_decided_in_this_method": false}, "notes_on_the_results": {"notes": ["By Löwdin's projections, Cl's p orbital along the axis of Vzz holds 1.81 electrons, and the two across it 1.83 each on average. These counts move charge from anions to cations, so they compare only between sites with like neighbours, and to about 0.03 electron. In our tests an imbalance of under 0.2 electron followed the gradient poorly.", "Where the asymmetry is near 1, Vzz's sign and axis say little.", "The remaining notes are on the crystal's structure and ground state.", "The magnetic order is undecided, since the lowest states are too close to rank with confidence.", "The electrons with a U may settle in several states, and this is the lowest that a search found in this cell."]}, "run_times": {"this_property": ["r²SCAN+U single point with electric field gradients (42 atoms, 80 k-points, spin-polarised): 4.7 min on 16 vCPUs (AMD EPYC).", "r²SCAN+U single point (42 atoms, 80 k-points, spin-polarised): 5.2 min on 16 vCPUs (AMD EPYC).", "Together these used 2.6 vCPU-hours."]}}